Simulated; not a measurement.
{"formula": "Sc4In2O9", "space_group": "P-3c1", "property": "point defect", "of": {"defect": "In on Sc's site", "site": ["Sc", "4d", "1/3", "2/3", 0.3116]}, "method": {"name": "HSE06 supercell at one k-point, with the atoms held where r²SCAN left them after a search in PBEsol, and corrected for its size", "program": "VASP 6.6.1, with our DFT code for the band gap and the permittivities, and pydefect 0.10.1 for the correction"}, "notes": ["An electron that might trap itself beside it wasn't sought.", "The remaining notes are on the crystal's structure and ground state.", "The gap in r²SCAN is typically 20 to 30% too narrow, by our tests."], "caution": "Some of these results are doubtful; see the notes after them.", "structure": {"cell": {"a": 5.382, "c": 14.412}, "sites": [["Sc", "4d", "1/3", "2/3", 0.022], ["Sc", "4d", "1/3", "2/3", 0.3116], ["In", "4c", 0, 0, 0.1426], ["O", "6f", 0.3069, 0, 0.25], ["O", "12g", 0.0339, 0.3764, 0.9177]], "relaxed_in": "r²SCAN", "starting_structure": "a calculated one from the Alexandria database"}, "values": {"stable_charges": null, "transition_levels": null}, "ground_state": {"method": "r²SCAN", "program": "our DFT code", "energy_above_hull_meV_per_atom": 45, "magnetic_order": "none"}, "notes_on_the_results": {"notes": ["Charges from +2 to −2 were calculated, in a supercell of 120 atoms whose images lie 10.8 Å apart. There, at one mean-value k-point, away from Γ, VASP relaxed 18 defect structures with PBEsol, and then, with r²SCAN, the best at each charge that the defect held. A relaxation stops, often at its first step in the second functional, once it is predicted to gain under 4 meV more in the first or 8 meV in the second, and that gain is counted. One that runs out of steps may have up to 50 meV left. The size correction (after Kumagai and Oba) uses a static permittivity of 15.8 to 17.3 by axis. Of two sites it is on the one that is lowest at a charge of 0, by 0.22 eV in PBEsol. Its other charges were started only there, and on another site its levels may differ.", "VASP then ran HSE06 on three of the defect's structures and on the perfect cell, with the atoms held. Those are the states that were stable in r²SCAN or might become so, and the hybrid hasn't tested any other charge. The valence-band top is the perfect cell's highest level, moved by r²SCAN's step from its k-point to the true top, and the gap of 5.4 eV is HSE06's by our DFT code.", "Its levels in HSE06 aren't settled, since the study in r²SCAN, with self-interaction taken out, traps a hole on it, and the hybrid binds it less than that study does, and by under 0.6 eV if at all, on a structure from that study.", "Counting from the valence-band top, the study from r²SCAN's energies, in the same gap, has (+1/0) at 0.40 eV. That study's energy at a charge of +1 isn't plain r²SCAN's, whose self-interaction tends to spread a carrier. The trapped hole's energy is taken from its orbital, as calculated in the same structure without that carrier. Not all of that study's levels are settled.", "These further numbers aren't settled. By HSE06's own states, at +1, 0 and −1, (+1/0) lies 0.12 eV above the valence-band top."], "on_the_method": {"known_error": "This sort of defect wasn't checked systematically, but donors' levels deeper than 0.1 eV were 0.3 eV from measured ones on average, and anion vacancies' 0.5 eV."}}, "run_times": {"this_property": ["Our DFT code, r²SCAN single point (30 atoms, 36 k-points): 14 s on 4 vCPUs (Intel Xeon).", "Our DFT code, HSE06 single point (30 atoms, 36 k-points): 87 s on 16 vCPUs (AMD EPYC).", "Our DFT code, r²SCAN single point with band energies (30 atoms, 72 k-points, bands at 4 k-points): 19 s on 4 vCPUs (AMD EPYC).", "Our DFT code, r²SCAN DFPT Γ-point phonons, permittivity and Born charges with their ground state (30 atoms, 36 k-points, further k-points of its own for the field's response): 64 s on 16 vCPUs (AMD EPYC).", "pydefect, finite-size charge corrections, 24 runs: 2 to 7 s each on 4 vCPUs, summing to 67 s.", "Its runs, timed or not, include those on the perfect crystal, and the semilocal search for the defect's structures."]}}